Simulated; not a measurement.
{"property": "hyperfine couplings of a paramagnetic defect, as ESR and ENDOR would see them", "host": "3C-SiC", "formula": "SiC", "defect": "an interstitial C", "symbol": "C_i", "charge": 1, "spin_S": "1/2", "method": "Every coupling is calculated by DFT, and not measured, in the plane-wave PAW program VASP 6.6.1 (a patched build), with the tensors as in Szász, Hornos, Marsman and Gali (Phys. Rev. B 88, 075202). Each is under its method's name: the screened hybrid HSE06; DD-PBE0, an unscreened hybrid with a share of 1/ε∞ = 0.153 of exact exchange (with ε∞ from r²SCAN in our DFT code); the meta-GGA r²SCAN; or the GGA PBEsol. With less exact exchange a trapped carrier tends to spread further. The cell has 216 sites, on r²SCAN's lattice from our DFT code, with the Γ point alone, a cutoff of 400 eV and the PAW files C and Si_GW. The starting structure and the spin came from an earlier search over sites, shapes and spins, in r²SCAN and HSE06 in our DFT code. HSE06 relaxed it at that spin, aiming at forces under 0.05 eV/Å. Each method was then made self-consistent at that one structure and spin, from HSE06's orbitals. The contact term includes VASP's perturbative term for the core's polarisation at C, which VASP finds with a GGA's potential in every method. It leaves out the frozen core's polarisation at Si. The calculation is scalar-relativistic, with no spin–orbit coupling, and so has no g shift and no orbital term. It has no vibrations either. Nuclear spins, moments and abundances are from EasySpin's table, after Stone (IAEA INDC(NDS)-0658 and 0650).", "lab_check": "For nuclei other than transition-metal guests' own, the method passed its check against 73 measured couplings of 45 centres: HSE06's median error in a coupling's size was 7%, with 65 within 30%. DD-PBE0's was 7%, r²SCAN's 10% and PBEsol's 19%. HSE06's median error in 16 measured quadrupole couplings' sizes was 8%, and 58 of 71 centres had the point group of their source's model. Signs weren't checked, and many of the measured values were read from abstracts or from others' tables. Another 8 measured centres have no finished calculation.", "known_error": "In tests in HSE06 on a few centres, the largest coupling of the atom with the most spin changed by up to 7% in a cell twice as large (5 centres, in SiC, AlN, Si₃N₄ and HfO₂), by up to 3% with a higher cutoff and finer grids (9 centres), and by under 1% when relaxed further (10). In the first two of those tests, weaker couplings changed by up to 11% and 6%. All of those were at the Γ point. For five more centres in smaller cells of InGaZnO₄, In₂O₃ and ZnO, three of them at a mean-value point, the higher cutoff and finer grids changed none by over 4%. In narrower gaps the spin reaches further, and the errors are larger: for Se⁺ in Si, in PBEsol, 512 sites on a mesh changed the nearest Si's coupling by about 20%, and a weaker one by over a factor of two. Each PAW file was tested on a few small radicals or free ions, against all-electron X2C in PySCF in the same functional, with the coupling's operator by our own code. Each isotope below has VASP's error in a for the worst test with s-like spin, and for the worst with pure p or d spin, whose a comes from polarisation alone, where there was such a test. Those errors are percentages of the all-electron HSE06 value, and a positive one lies on the side away from zero. With p or d spin, much of r²SCAN's and PBEsol's difference from HSE06 in a is this error in the core's treatment, so b and the atoms' spins compare the functionals more fairly. The field gradients weren't tested in that way. Quadrupole couplings of B, Zn, Ga, Ge and In may be somewhat off. Searching 47 defects again, with three times the random moves, found a state that was over 0.1 eV lower at 5 of their 154 stable charges (3%), all in oxides.", "definitions": "Couplings are for H = S·A·I, with the state's whole spin S, and include the sign of the isotope's magnetic moment. The isotropic part a is the contact term. The axial part b is half of the dipolar principal value of largest size, so an axial tensor has a + 2b along its axis and a − b across it. At g = 2, 28.0 MHz splits a line by 1 mT. Vzz is the electric field gradient's principal value of largest size, and η is |Vxx − Vyy|/|Vzz|. In the methods other than HSE06, b and Vzz are from the principal values whose axes lie nearest to HSE06's. An atom's spin is the net spin, in electrons, of all the space that is nearer to it than to any other atom, so a vacancy's is shared among its neighbours. The parts by angular momentum are those within its PAW sphere, which misses much of a diffuse orbital and can take in some of a neighbour's. Places are in Å from the defect's middle. They and the axes are in the Cartesian frame of the primitive cell below. A small v is a vacancy.", "notes": ["No mesh was run in this host to show the one k-point's error. In most centres in 4H-SiC a mesh moves some shell's coupling by over a tenth in PBEsol, so some here are probably as rough."], "structure_in_HSE06": {"in_words": "One C lies 0.65 Å from a 4-fold site of C, with 1 C at 1.31 Å and 2 Si at 1.83 Å. Of the host's other atoms, these have drawn apart: Si–C from 1.89 to 2.61 Å and Si–C from 1.89 to 2.61 Å.", "atoms_as_element_x_y_z_spin": ["C 0.00 -0.65 0.00 0.35", "C 0.00 0.65 0.00 0.35", "Si -1.24 -1.31 -1.17 0.03", "Si 1.24 -1.31 1.17 0.03", "Si 1.24 1.31 -1.17 0.03", "Si -1.24 1.31 1.17 0.03"]}, "spin_on_all_atoms_by_element": {"HSE06": {"C": 0.84, "Si": 0.16}, "DD-PBE0": {"C": 0.82, "Si": 0.17}, "r²SCAN": {"C": 0.84, "Si": 0.16}, "PBEsol": {"C": 0.79, "Si": 0.21}}, "isotopes": {"¹³C": {"I": "1/2", "γ/2π_MHz/T": 10.708, "natural_abundance_percent": 1.07, "tests_on_radicals": {"with s-like spin": {"all_electron_a_in_HSE06_MHz": 288, "VASP's_error_percent": {"HSE06": 1, "r²SCAN": 9, "PBEsol": 5}}, "with pure p spin": {"all_electron_a_in_HSE06_MHz": 83.2, "VASP's_error_percent": {"HSE06": 5, "r²SCAN": 40, "PBEsol": 19}}, "VASP's_error_in_b_in_HSE06_percent": 3}}, "²⁹Si": {"I": "1/2", "γ/2π_MHz/T": -8.465, "natural_abundance_percent": 4.6832, "tests_on_radicals": {"with s-like spin": {"all_electron_a_in_HSE06_MHz": -416, "VASP's_error_percent": {"HSE06": 1, "r²SCAN": -5, "PBEsol": 2}}, "with pure p spin": {"all_electron_a_in_HSE06_MHz": -145, "VASP's_error_percent": {"HSE06": 3, "r²SCAN": -15, "PBEsol": 8}}, "VASP's_error_in_b_in_HSE06_percent": -1}}}, "about_the_shells": "No symmetry was imposed on the runs. The approximate point group has those of the crystal's operations that keep the nearby atoms within 0.07 Å (0.2 Å in a flexible network, if its bonds match), and the main spins and their couplings within 15%, in HSE06 or on a mesh if one was run. Spins and tensors are averaged over it, since the supercell and its k-point often have less symmetry than the defect. Where they split like nuclei by more than that, the group found is too low. A shell is the nuclei of one element that lie about as far from the defect's middle and whose principal values match within about 5% of the largest, by symmetry or by chance. Its values are their mean, and its place, neighbours and axis are those of one of them. Only the defect's own atoms, those with the most spin and the most strongly coupled are given, and none that lies nearly as close to the defect's image in the next cell. The values are for one frozen structure, whose spin can be gathered on fewer atoms than ESR finds. A real centre that hops or tunnels between like distortions shows their average, and one on another of the host's sites may differ.", "approximate_point_group": "D2", "shells": [{"nucleus": "¹³C", "count": 2, "role": "the defect's own and the one with the most spin in HSE06", "place_Å": "0.00 -0.65 0.00", "neighbours": "1 C at 1.31 Å and 2 Si at 1.83 Å", "spin_on_each_atom": {"HSE06": 0.351, "DD-PBE0": 0.343, "r²SCAN": 0.358, "PBEsol": 0.317}, "spin_in_its_sphere_in_HSE06": {"s": 0.009, "p": 0.186}, "isotropic_a_MHz": {"DD-PBE0": 14.9, "r²SCAN": 54.5}, "core's_part_of_a_in_HSE06_MHz": -40.9, "axial_b_MHz": {"HSE06": 39.5, "DD-PBE0": 38.3, "r²SCAN": 42.3, "PBEsol": 33.6}, "principal_values_in_HSE06_MHz": [96.9, -26.4], "axis_of_b_in_HSE06": "0.92 0.00 -0.38"}, {"nucleus": "²⁹Si", "count": 4, "place_Å": "-1.24 -1.31 -1.17", "from_the_nearest_atom_with_the_most_spin_Å": 1.83, "neighbours": "4 C at 1.83 to 1.87 Å", "spin_on_each_atom": {"HSE06": 0.028, "DD-PBE0": 0.029, "r²SCAN": 0.026, "PBEsol": 0.033}, "spin_in_its_sphere_in_HSE06": {"s": 0.005, "p": 0.01, "d": 0.008}, "isotropic_a_MHz": {"DD-PBE0": -50.5, "r²SCAN": -53.5}, "axial_b_MHz": {"HSE06": -4.9, "DD-PBE0": -5.13, "r²SCAN": -4.52, "PBEsol": -5.5}, "principal_values_in_HSE06_MHz": [-58.6, -44.2, -43.6], "axis_of_b_in_HSE06": "0.62 0.52 0.59"}, {"nucleus": "¹³C", "count": 4, "place_Å": "2.27 2.27 0.01", "from_the_nearest_atom_with_the_most_spin_Å": 2.79, "neighbours": "4 Si at 1.84 to 1.90 Å", "spin_on_each_atom": {"HSE06": 0.034, "DD-PBE0": 0.034, "r²SCAN": 0.034, "PBEsol": 0.036}, "spin_in_its_sphere_in_HSE06": {"s": 0.003, "p": 0.017}, "isotropic_a_MHz": {"DD-PBE0": 19.7, "r²SCAN": 22.6}, "core's_part_of_a_in_HSE06_MHz": -3.13, "axial_b_MHz": {"HSE06": 3.47, "DD-PBE0": 3.5, "r²SCAN": 3.59, "PBEsol": 3.51}, "principal_values_in_HSE06_MHz": [27.3, 16.9, 16.9], "axis_of_b_in_HSE06": "0.73 0.66 0.17"}, {"nucleus": "²⁹Si", "count": 4, "place_Å": "-3.33 -3.33 -1.10", "from_the_nearest_atom_with_the_most_spin_Å": 4.4, "neighbours": "4 C at 1.86 to 1.89 Å", "spin_on_each_atom": {"HSE06": 0.01, "DD-PBE0": 0.01, "r²SCAN": 0.011, "PBEsol": 0.012}, "spin_in_its_sphere_in_HSE06": {"s": 0.002, "p": 0.004, "d": 0.001}, "isotropic_a_MHz": {"DD-PBE0": -14.9, "r²SCAN": -16.4}, "axial_b_MHz": {"HSE06": -1.56, "DD-PBE0": -1.62, "r²SCAN": -1.71, "PBEsol": -1.73}, "principal_values_in_HSE06_MHz": [-17.3, -12.8, -12.5], "axis_of_b_in_HSE06": "0.47 0.49 0.73"}, {"nucleus": "²⁹Si", "count": 4, "place_Å": "5.46 -5.46 1.09", "from_the_nearest_atom_with_the_most_spin_Å": 7.35, "neighbours": "4 C at 1.87 to 1.89 Å", "spin_on_each_atom": {"HSE06": 0.002, "DD-PBE0": 0.002, "r²SCAN": 0.002, "PBEsol": 0.003}, "spin_in_its_sphere_in_HSE06": {"s": 0.001, "p": 0.001}, "isotropic_a_MHz": {"DD-PBE0": -7.3, "r²SCAN": -7.78}, "axial_b_MHz": {"HSE06": -0.17, "DD-PBE0": -0.18, "r²SCAN": -0.22, "PBEsol": -0.22}, "principal_values_in_HSE06_MHz": [-6.96, -6.47, -6.43], "axis_of_b_in_HSE06": "0.31 -0.30 0.90"}, {"nucleus": "¹³C", "count": 4, "place_Å": "-4.39 4.39 0.00", "from_the_nearest_atom_with_the_most_spin_Å": 5.76, "neighbours": "4 Si at 1.86 to 1.89 Å", "spin_on_each_atom": {"HSE06": 0.004, "DD-PBE0": 0.004, "r²SCAN": 0.005, "PBEsol": 0.005}, "spin_in_its_sphere_in_HSE06": {"s": 0.001, "p": 0.002}, "isotropic_a_MHz": {"DD-PBE0": 3.84, "r²SCAN": 4.32}, "core's_part_of_a_in_HSE06_MHz": -0.26, "axial_b_MHz": {"HSE06": 0.4, "DD-PBE0": 0.41, "r²SCAN": 0.43, "PBEsol": 0.45}, "principal_values_in_HSE06_MHz": [4.49, 3.33, 3.25], "axis_of_b_in_HSE06": "-0.68 0.71 -0.18"}, {"nucleus": "²⁹Si", "count": 4, "place_Å": "-1.11 -3.31 1.10", "from_the_nearest_atom_with_the_most_spin_Å": 3.08, "neighbours": "4 C at 1.87 to 1.90 Å", "spin_on_each_atom": {"HSE06": 0.001, "DD-PBE0": 0.001, "r²SCAN": 0.001, "PBEsol": 0.001}, "isotropic_a_MHz": {"DD-PBE0": -3.93, "r²SCAN": -4.08}, "axial_b_MHz": {"HSE06": -0.4, "DD-PBE0": -0.39, "r²SCAN": -0.42, "PBEsol": -0.38}, "principal_values_in_HSE06_MHz": [-4.43, -3.27, -3.2], "axis_of_b_in_HSE06": "0.20 0.91 -0.36"}, {"nucleus": "²⁹Si", "count": 4, "place_Å": "3.29 -1.10 -1.08", "from_the_nearest_atom_with_the_most_spin_Å": 3.49, "neighbours": "4 C at 1.88 to 1.90 Å", "spin_on_each_atom": {"HSE06": 0.001, "DD-PBE0": 0.001, "r²SCAN": 0.0, "PBEsol": 0.001}, "isotropic_a_MHz": {"DD-PBE0": -2.44, "r²SCAN": -2.44}, "axial_b_MHz": {"HSE06": -0.35, "DD-PBE0": -0.34, "r²SCAN": -0.37, "PBEsol": -0.32}, "principal_values_in_HSE06_MHz": [-2.87, -1.86, -1.76], "axis_of_b_in_HSE06": "0.91 -0.27 -0.32"}], "agreement_between_methods": {"about": "Each is against HSE06. The overlap is 1 − Σ|s − s′|/Σ(|s| + |s′|) over all atoms, and is 1 where their spins are the same. The counts and the mean are over the shells above that have a principal value of 5 MHz or more in HSE06, and the mean is of the changes' sizes, in the principal value whose axis lies nearest to that of HSE06's largest.", "DD-PBE0": {"overlap_of_the_atoms'_spins": 0.98, "shells_with_the_same_sign_of_a": "5 of 5", "same_strongest_shell": true, "mean_change_in_the_largest_principal_value_percent": 5}, "r²SCAN": {"overlap_of_the_atoms'_spins": 0.98, "shells_with_the_same_sign_of_a": "5 of 5", "same_strongest_shell": true, "mean_change_in_the_largest_principal_value_percent": 18}, "PBEsol": {"overlap_of_the_atoms'_spins": 0.94, "shells_with_the_same_sign_of_a": "5 of 5", "same_strongest_shell": true, "mean_change_in_the_largest_principal_value_percent": 20}}, "host_crystal": {"space_group": "F-43m", "primitive_cell_Å": ["2.1783 -2.1783 0.0000", "-2.1783 0.0000 -2.1783", "2.1783 2.1783 0.0000"], "supercell_matrix": [[-3, 0, 3], [-3, 0, -3], [-3, -6, -3]], "nearest_image_Å": 13.1}, "run_times": ["a rough start in PBEsol or PBEsol+U, an HSE06 relaxation, and the couplings in HSE06 and then in the three other methods, in VASP (217 atoms): 8,761 s on 16 vCPUs (AMD EPYC)."]}